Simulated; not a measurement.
{"formula": "C4H10CaN2O5", "space_group": "P-1", "property": "band gap", "method": {"name": "HSE06, without phonons or spin–orbit coupling, but for the values that name the coupling", "program": "dft"}, "notes": ["HSE06's band edges were sought on its k-mesh, at points where the ground state's bands lie at or near their edges, and where its own levels pointed to a narrower gap. So a place that symmetry doesn't fix is usually taken from those bands, and is only rough.", "Coordinates of k are in the reciprocal axes of the conventional cell."], "structure": {"cell": {"a": 6.417, "b": 7.662, "c": 8.013, "alpha": 79.03, "beta": 80.83, "gamma": 72.04}, "sites": [["Ca", "2i", 0.1861, 0.1227, 0.0542], ["C", "2i", 0.015, 0.815, 0.3429], ["C", "2i", 0.2055, 0.8171, 0.4339], ["C", "2i", 0.3928, 0.7367, 0.8728], ["C", "2i", 0.4149, 0.3907, 0.225], ["O", "2i", -0.0034, 0.1083, 0.8104], ["O", "2i", 0.1173, 0.2693, 0.5716], ["O", "2i", 0.208, 0.7055, 0.8827], ["O", "2i", 0.2614, 0.3533, 0.8231], ["O", "2i", 0.4274, 0.8649, 0.9315], ["N", "2i", 0.1971, 0.3823, 0.2026], ["N", "2i", 0.3203, 0.951, 0.3446], ["H", "2i", 0.1195, 0.5019, 0.1305], ["H", "2i", 0.1084, 0.3767, 0.3199], ["H", "2i", 0.1426, 0.839, 0.5657], ["H", "2i", 0.2089, 0.343, 0.7166], ["H", "2i", 0.24, 0.4845, 0.8299], ["H", "2i", 0.3159, 0.6751, 0.4431], ["H", "2i", 0.3104, 0.0477, 0.4187], ["H", "2i", 0.4302, 0.5317, 0.1921], ["H", "2i", 0.4426, 0.3471, 0.3601], ["H", "2i", 0.4817, 0.8878, 0.3123]], "relaxed_in": "r²SCAN+rVV10", "starting_structure": "a measured one from the Crystallography Open Database"}, "values": {"band_gap_eV": 6.3, "gap_type": "indirect", "valence_top_at": "zone-boundary point k = (0.5, 0, 0)", "conduction_bottom_at": "zone-boundary point k = (0.5, 0, 0.5)", "least_direct_gap_eV": 6.38, "least_direct_gap_at": "near k = (−0.42, 0.1, 0.24)", "band_gap_with_spin_orbit_eV": 6.3}, "ground_state": {"method": "r²SCAN+rVV10", "program": "dft", "energy_above_hull_meV_per_atom": 86, "band_gap_eV": 5.02, "magnetic_order": "none"}, "notes_on_the_results": {"notes": ["Spin–orbit coupling doesn't change the gap in r²SCAN on this structure, and so is taken not to change HSE06's.", "The remaining notes are on the crystal's structure and ground state.", "Its volume ends 7% smaller than in the measured structure from which it began. The calculation leaves out thermal and zero-point expansion."], "on_the_method": {"known_error": "In our tests on 19 crystals other than halides to which it gave over 6 eV, HSE06 missed the measured gap, mostly an edge of absorption, by 0.65 eV on average, and was usually too narrow."}}, "run_times": {"this_property": ["HSE06 single point with band energies (44 atoms, 18 k-points, bands at 7 k-points): 30 s on 16 vCPUs (AMD EPYC).", "r²SCAN single point, 2 runs (44 atoms): 8 s (36 k-points) and 19 s (120 k-points) on 16 vCPUs (AMD EPYC).", "r²SCAN single point with band energies, 3 runs (44 atoms, 36 k-points): from 10 s (bands at 30 k-points) to 26 s (bands at 130 k-points) on 16 vCPUs (AMD EPYC), summing to 48 s.", "r²SCAN+SOC single point with band energies (44 atoms, 36 k-points, with a search for the band edges over many further k-points): 30 s on 16 vCPUs (AMD EPYC).", "Together these used 36 vCPU-minutes.", "Of these, the runs added for a study of the band edges with spin–orbit coupling (methods run: r²SCAN, r²SCAN+SOC) used 28 vCPU-minutes.", "A calculation may also rest on runs that weren't added for it."]}}